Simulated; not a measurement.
{"film": "amorphous Ta₂O₅", "guest": "Cs", "method": "Plane-wave PAW DFT in our DFT code, at Γ, in fixed periodic cells with one added atom of the guest. Many starts were proposed by a learned potential, and r²SCAN found every structure here, with a cutoff of 330 eV, coarse grids and a held total spin. Energies are single points at those structures, with a free spin and the program's search for lower electronic states, in r²SCAN, r²SCAN+rVV10 and PBEsol at 570 eV, and in HSE06 and DD-PBE0 at 510 eV. (The cutoffs are smooth, and the program's warnings quote their upper ends, 10% higher.) Another method may prefer another site, spin or path than r²SCAN's. DD-PBE0 is PBE0 with 1/ε∞ of exact exchange, here 0.23. A full shell with a wide gap was tested for a magnetic state only in r²SCAN. There is no spin–orbit coupling, and no thermal or zero-point term. A cell's highest filled and lowest empty Kohn–Sham levels are given where they lie at the guest, shifted for its images, which can put them outside the gap.", "cells": "The film is modelled by 6 periodic cells, with no surface, which were chosen from 8 for a low energy and a wide gap. First the learned potential PET-MAD-S 1.6 quenched them from the melt at a median rate of about 70 K/ps, with springs to keep hot anions from pairing. r²SCAN, in an earlier build of our DFT code, then aged each by keeping whichever of over 100 local disturbances lowered it, and r²SCAN+rVV10 relaxed it to zero stress. This record uses 3 of them.", "check_against_measurements": "We found no measured energy of solution or charge level to check these against. Ten ions' bonds in silica, two silicate glasses and As₂Se₃ were a mean of 3.7% from those in X-ray absorption, and mostly too long, which missed our mark of 3%. The measured ions have compensating charges nearby, which these lack, and six are in a glass of another composition.", "known_errors": "Cells scatter by a median 0.14 eV, and in 10 trials another seed's first search moved the stablest energy by a mean of 0.15 eV (each about 6% of a typical one), and at worst by 0.65 eV. In cells four times as large, 9 energies at charge +1 moved by a mean of 0.02 eV (about 1%), 16 at +2 by 0.10 eV (2%), and 10 at higher charges by 0.25 eV (5%), and at worst by 0.53 eV. About a tenth of charged sites have a potential that is centred away from the guest, and can be further off. VASP's r²SCAN, at the same structures, differed from 21 energies of solution by a mean of 0.04 eV (1.5%). A search twice as hard found a site over 0.1 eV lower for 16 of 81 charges, and ended that much higher for 3. Real films have rarer and deeper sites, and other defects, than a few small cells do, and their density may differ.", "film_alone": {"atoms_in_a_cell": {"O": 75, "Ta": 30}, "density_g_per_cm3": 7.82, "r²SCAN_permittivity_at_Γ_as_a_median_of_three_cells": {"static": 22.33, "optical": 4.35}, "gap_at_Γ_eV": {"r²SCAN": 3.74, "r²SCAN+rVV10": 3.73, "PBEsol": 3.27, "HSE06": 4.81, "DD-PBE0": 5.39}}, "definitions": "An energy of solution is that of moving one atom from its own crystal (bcc Cs, relaxed in each semilocal method on a dense mesh), or from the vacuum, to the lowest site found in a cell. Any electrons go to or from the middle of that method's gap. A real contact sets another Fermi level, and each eV higher adds the charge × 1 eV, so a negative energy needn't mean that the metal dissolves. A charge is the whole cell's, and needn't be the guest's oxidation state. Its images are corrected by Kumagai and Oba's scheme. Charges from 0 to +1 were tried. A learned potential relaxed over 100 starts in a cell, in its voids and its bonds, and at each charge r²SCAN relaxed the lowest few and some others. The guest replaces no atom, so a slow reaction with the film could end lower. A charge has values only if r²SCAN leaves no loose electron, hole or spin in the film in at least half of the cells, though the film's own bonds may take up or give a pair of electrons. A level under 0 or over the gap lies in a band. Two of the film's atoms count as bonded up to 0.33 Å over their covalent radii's sum, unless both are Si, Ge, B or P and they share two or more N, O or C neighbours. A bond is listed as broken or made only if their distance also changes by over 0.5 Å, and a metal's contacts with metals, Si or Ge aren't listed.", "stablest_charge_at_mid-gap": {"r²SCAN": "+1", "r²SCAN+rVV10": "+1", "PBEsol": "+1", "HSE06": "+1", "DD-PBE0": "+1"}, "its_mean_energy_of_solution_eV": {"from_its_crystal": {"r²SCAN": -2.63, "r²SCAN+rVV10": -3.07, "PBEsol": -2.57}, "from_the_free_atom": {"r²SCAN": -3.3, "r²SCAN+rVV10": -3.84, "PBEsol": -3.34, "HSE06": -3.12, "DD-PBE0": -3.11}}, "references'_moments_μB": {"the_free_atom": 1.0}, "methods_agree_on": {"the_sign_from_its_crystal": true, "the_sign_from_the_free_atom": true}, "by_charge": {"+1": {"mean_from_its_crystal_eV": {"r²SCAN": -2.63, "r²SCAN+rVV10": -3.07, "PBEsol": -2.57}, "mean_from_the_free_atom_eV": {"r²SCAN": -3.3, "r²SCAN+rVV10": -3.84, "PBEsol": -3.34, "HSE06": -3.12, "DD-PBE0": -3.11}, "r²SCAN_lowest_sites": {"cell 1": {"from_its_crystal_eV": -3.15, "charge_correction_in_that_eV": 0.19, "film's_bonds_changed": {"broken": {"Ta–O": 4}, "made": {"Ta–O": 5}}, "neighbours_Å": "O 2.79, O 2.91, O 3.00, O 3.00, O 3.05, O 3.09, O 3.14, O 3.22, O 3.25, O 3.27, O 3.32, O 3.35, O 3.35, O 3.48", "guest's_Bader_charge_e": 0.88, "cell's_moment_μB": 0, "atoms_within_3.6_Å_of_the_guest_xyz": "O 0.96 2.62 0.15; O 2.71 -1.03 -0.25; O -1.48 -2.15 -1.48; O -2.32 0.40 -1.87; O 1.42 -1.29 2.37; O 1.81 0.60 -2.42; O 0.05 1.48 2.77; O -0.76 2.46 -1.93; O -0.53 -2.69 1.74; O -1.66 2.63 1.02; O 2.51 1.01 1.92; O 1.35 -2.10 -2.22; O -2.75 -1.83 0.55; O -2.72 0.56 2.10; Ta -3.23 -1.01 -1.11"}, "cell 2": {"from_its_crystal_eV": -2.32, "charge_correction_in_that_eV": 0.17, "film's_bonds_changed": "none", "neighbours_Å": "O 2.68, O 2.68, O 2.77, O 2.82, O 2.84, O 2.93, O 3.08, O 3.09, O 3.27", "guest's_Bader_charge_e": 0.88, "cell's_moment_μB": 0, "atoms_within_3.6_Å_of_the_guest_xyz": "O -2.23 1.30 -0.70; O -0.10 -2.45 1.08; O 1.00 -1.00 -2.39; O 2.48 1.27 0.43; O 0.04 2.78 -0.57; O -2.39 -0.87 1.45; O 0.87 0.54 2.91; O 2.88 -0.97 -0.59; O -1.66 1.79 2.19; Ta 1.82 3.05 0.07; Ta -2.12 -2.72 0.99"}, "cell 3": {"from_its_crystal_eV": -2.42, "charge_correction_in_that_eV": 0.17, "film's_bonds_changed": "none", "neighbours_Å": "O 2.71, O 2.90, O 2.93, O 2.95, O 3.02, O 3.11, O 3.19, O 3.24, O 3.24, O 3.36, O 3.47, O 3.60", "guest's_Bader_charge_e": 0.86, "cell's_moment_μB": 0, "atoms_within_3.6_Å_of_the_guest_xyz": "O 0.20 0.90 2.55; O -0.88 -1.97 -1.93; O -1.60 1.70 -1.77; O 2.07 -1.89 -0.92; O -1.89 2.18 0.90; O -0.96 -2.91 0.52; O 1.10 1.99 -2.25; O 2.54 -0.43 1.96; O 3.14 0.45 -0.68; O 0.42 -2.21 2.50; Ta -0.41 1.27 -3.20; O -3.26 -1.16 -0.29; Ta -0.89 2.40 2.45"}}}}, "charges_with_no_value": {"0": "In r²SCAN an electron lies in the film, away from the guest, in most or all of the cells."}, "doubts": ["Some of these results are doubtful; see the notes after them."], "notes_on_the_results": {"doubts": ["At charge +1 in cell 1, the film ends 0.21 eV lower in r²SCAN once the guest is taken out again, and that gain isn't counted."]}, "run_times": ["the guest's starting places, by geometry alone, 3 runs: 6 to 7 s each on 4 vCPUs (AMD EPYC 9755).", "relaxations with a learned potential, and not DFT, 12 runs (106 atoms): 4 to 21 s each on one shared H100.", "relaxations at each charge, in r²SCAN at the searches' cutoff, in our DFT code, 3 runs (106 atoms): 36 to 43 s each on one H100.", "single points in r²SCAN, then r²SCAN+rVV10, then PBEsol, with the search for lower states, in our DFT code, 6 runs (105 to 106 atoms): 105 to 231 s each on 8 vCPUs (AMD EPYC, AMD EPYC 9755).", "single points in HSE06, then DD-PBE0, with the search for lower states, in our DFT code, 3 runs (105 atoms): 15 to 18 s each on one H200.", "relaxations at each charge, in r²SCAN at the searches' cutoff, in our DFT code: 1 s on 4 vCPUs (AMD EPYC 9755).", "single points in HSE06, then DD-PBE0, with the search for lower states, in our DFT code, 3 runs (106 atoms): 17 to 23 s each on one H100.", "relaxations of the film with the guest taken out, in r²SCAN at the searches' cutoff, in our DFT code, 3 runs (105 atoms): 71 to 78 s each on 4 vCPUs (AMD EPYC 9755).", "single points in r²SCAN, with the search for lower states, in our DFT code (105 atoms): 138 s on 8 vCPUs (AMD EPYC 9755).", "the free atom in r²SCAN, in our DFT code (1 atoms): 30 s on 8 vCPUs (AMD EPYC).", "the free atom in r²SCAN+rVV10, in our DFT code (1 atoms): 37 s on 8 vCPUs (AMD EPYC).", "the free atom in PBEsol, in our DFT code (1 atoms): 22 s on 8 vCPUs (AMD EPYC).", "the free atom in HSE06, in our DFT code (1 atoms): 32 s on 8 vCPUs (AMD EPYC).", "the free atom in DD-PBE0, in our DFT code (1 atoms): 49 s on 8 vCPUs (AMD EPYC 9755).", "the guest's own crystal, relaxed in r²SCAN, in our DFT code (1 atoms): 26 s on 8 vCPUs (AMD EPYC).", "the guest's own crystal, relaxed in r²SCAN+rVV10, in our DFT code (1 atoms): 19 s on 8 vCPUs (AMD EPYC).", "the guest's own crystal, relaxed in PBEsol, in our DFT code (1 atoms): 12 s on 8 vCPUs (AMD EPYC)."]}